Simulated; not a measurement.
{"formula": "BaZn2Ge2", "space_group": "P4/nmm", "property": "relaxed structure and formation energy", "method": {"name": "r²SCAN", "program": "dft", "known_error": "On alloys and other crystals with few anions or none in our tests, it missed measured formation enthalpies by 0.05 eV per atom and volumes by 1.5% on average. Its competing phases and elements may have used any of our builds. Put on one zero, their energies agreed within 0.13 meV per atom in nine of ten, but about one magnetic run in fifty ended in another state."}, "notes": ["A learned potential took the relaxation's first steps, and DFT finished it. No distortion of lower symmetry was looked for, except any that an order of spins or orbitals brings, so the crystal may be unstable against one.", "The hull is built from a list of measured and predicted phases of these elements, in the same method. Most of those were relaxed by a learned potential and then loosely by DFT, which in a few left the potential's cell as it was.", "The states at the Fermi level are averaged over about 0.1 eV.", "A label such as Zn1 counts that element's sites, in the structure's order.", "The formation energy is relative to bcc Ba, hcp Zn and diamond Ge."], "structure": {"origin_choice": 2, "cell": {"a": 4.499, "c": 10.66}, "sites": [["Ba", "2c", 0.25, 0.25, 0.2467], ["Zn", "2a", 0.75, 0.25, 0], ["Zn", "2c", 0.25, 0.25, 0.6291], ["Ge", "2b", 0.75, 0.25, 0.5], ["Ge", "2c", 0.25, 0.25, 0.8707]], "relaxed_in": "r²SCAN", "before_relaxation": {"source": "a calculated one from the Alexandria database", "space_group": "P4/nmm", "origin_choice": 2, "cell": {"a": 4.519, "c": 10.899}, "sites": [["Ba", "2c", 0.25, 0.25, 0.2465], ["Zn", "2a", 0.75, 0.25, 0], ["Zn", "2c", 0.25, 0.25, 0.6308], ["Ge", "2b", 0.75, 0.25, 0.5], ["Ge", "2c", 0.25, 0.25, 0.8707]]}}, "values": {"formation_energy_eV_per_atom": -0.437, "energy_above_hull_meV_per_atom": 9, "cohesive_energy_eV_per_atom": 2.98, "band_gap_eV": 0.0, "states_at_fermi_level_per_eV_per_atom": 0.29, "unenhanced_sommerfeld_coefficient_mJ_per_K2_per_mol_of_atoms": 0.67, "density_g_per_cm3": 6.36, "volume_Å3_per_atom": 21.58, "magnetic_order": "none", "dimensions_of_bonding": 3, "is_polar": false, "nearest_neighbours_Å": {"Zn–Ge": 2.58, "Ba–Ge": 3.42}, "neighbours": {"Ba": "8 Ge (4 at 3.42 and 4 at 3.51 Å) and 8 Zn (4 at 3.45 and 4 at 3.46 Å) [1 more Ge at 4.01 Å]", "Zn1": "4 Ge at 2.64 Å, 4 Zn at 3.18 Å and 4 Ba at 3.46 Å", "Zn2": "5 Ge (1 at 2.58 and 4 at 2.64 Å) and 4 Ba at 3.45 Å", "Ge1": "4 Zn at 2.64 Å, 4 Ge at 3.18 Å and 4 Ba at 3.51 Å", "Ge2": "5 Zn (1 at 2.58 and 4 at 2.64 Å) and 4 Ba at 3.42 Å [1 more Ba at 4.01 Å]"}, "lowest_mixture_of_other_formulas": [{"formula": "BaGe2", "space_group": "Pnma", "share_of_atoms": 0.508, "formation_energy_eV_per_atom": -0.631, "structure_is_from": "the Materials Project"}, {"formula": "BaZn13", "space_group": "Fm-3c", "share_of_atoms": 0.431, "formation_energy_eV_per_atom": -0.216, "structure_is_from": "the Materials Project"}, {"formula": "Ge", "share_of_atoms": 0.061}], "energy_above_that_mixture_meV_per_atom": -23}, "notes_on_the_results": {"notes": ["The crystal lies 9 meV per atom above another structure of this formula, one from the Materials Project in space group I4/mmm. That structure has a formation energy of −0.446 eV per atom and 21.6 Å³ per atom, and is listed with 5 atoms in its primitive cell. On its own mesh of k-points, that structure's gap is zero in r²SCAN.", "By learned potentials' estimate, a mixture with Ba₄Zn₃Ge₂₀ (structure by analogy, space group Ama2), which is large and not calculated here, lies about 4 meV per atom below the lowest calculated mixture of competing phases. The estimate rests on a structure that a learned potential relaxed, and DFT didn't.", "The relaxed crystal is itself among the listed phases, one built by analogy with a form of BaZn₂Sn₂.", "No lower state came from starting with parallel spins.", "Its electrons could fill whole bands, but these overlap the next by at least 0.97 eV."]}, "run_times": {"relaxation_and_ground_state": ["The learned potential PET-MAD, first guess at the structure, which DFT may not use (10 atoms): 13 s on 4 vCPUs (Intel Xeon).", "r²SCAN single point, 5 runs (10 atoms): from 5 s (75 k-points, spin-polarised) to 18 s (144 k-points, spin-polarised, light settings) on 4 vCPUs (AMD EPYC), summing to 61 s.", "r²SCAN relaxation, 2 runs (10 atoms): 9 s (192 k-points, 5 steps) and 12 s (384 k-points, 4 steps) on 16 vCPUs.", "r²SCAN single point with band energies (10 atoms, 196 k-points, bands at 121 k-points): 8 s on 16 vCPUs (AMD EPYC).", "Together these used 13 vCPU-minutes."]}}